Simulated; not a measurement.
{"formula": "TlBiCdCl6", "space_group": "P-31c", "property": "spin–orbit splittings at the band edges", "method": {"name": "r²SCAN with spin–orbit coupling", "program": "dft", "known_error": "In our tests on 11 semiconductors with no atom heavier than tellurium, r²SCAN's split-off energies were typically 5% under the measured ones (in Carrier and Wei, arXiv:cond-mat/0403409), while its gaps are usually too narrow, and its spin splittings have had only one test against measurement (Sakano et al., arXiv:1205.3005)."}, "notes": ["The bands, and so the gap, were made self-consistent with spin–orbit coupling, with no atom moved.", "The crystal has an inversion, which with time reversal keeps every level twofold, so no band's spins are split.", "The remaining notes are on the crystal's structure and ground state.", "Without spin–orbit coupling, the gap in r²SCAN+rVV10 of a compound of Pb, Bi or Po can be far wider than the real one, as it is in PbTe and Bi₂Te₃.", "With spin–orbit coupling a gap in r²SCAN+rVV10 is usually too narrow, so it needn't be nearer the real one than the gap without."], "values": {"r²SCAN_gap_without_the_coupling_eV": 3.86, "r²SCAN_gap_with_the_coupling_eV": 2.75, "valence_top_at": "Γ", "conduction_bottom_at": "Γ", "valence_spin_splitting_meV": 0, "valence_spin_splitting_coefficient_α_eV_Å": 0, "conduction_spin_splitting_meV": 0, "conduction_spin_splitting_coefficient_α_eV_Å": 0}, "structure": {"cell": {"a": 6.959, "c": 13.287}, "sites": [["Tl", "2b", 0, 0, 0], ["Bi", "2c", "1/3", "2/3", 0.25], ["Cd", "2d", "2/3", "1/3", 0.25], ["Cl", "12i", 0.0096, 0.3785, 0.6343]], "relaxed_in": "r²SCAN+rVV10", "starting_structure": "a calculated one from the Alexandria database"}, "ground_state": {"method": "r²SCAN+rVV10", "program": "dft", "energy_above_hull_meV_per_atom": 31, "magnetic_order": "none"}, "notes_on_the_results": {"notes": ["Without the coupling, neither edge is a threefold level that lies clear of the other bands, so no split-off energy is given."]}, "run_times": {"this_property": ["r²SCAN single point, 2 runs (18 atoms): 14 s (32 k-points) and 17 s (75 k-points) on 4 vCPUs (Intel Xeon).", "r²SCAN single point with band energies, 3 runs (18 atoms, 32 k-points): from 6 s to 10 s (both of those: bands at 24 k-points) on 16 vCPUs (AMD EPYC), summing to 23 s.", "r²SCAN+SOC single point with band energies (18 atoms, 32 k-points, with a search for the band edges over many further k-points): 12 s on 16 vCPUs (AMD EPYC).", "Together these used 11 vCPU-minutes."]}}